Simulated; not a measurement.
{"formula": "Li2Mg2(SO4)3", "space_group": "Pbcn", "property": "point defect", "of": {"defect": "Li on Mg's site"}, "method": {"name": "HSE06 supercell at one k-point, with the atoms held where r²SCAN left them after a search in PBEsol, and corrected for its size", "program": "VASP 6.6.1, with our DFT code for the band gap and the permittivities, and pydefect 0.10.1 for the correction", "known_error": "This sort of defect wasn't checked systematically, but donors' levels deeper than 0.1 eV were 0.3 eV from measured ones on average, and anion vacancies' 0.5 eV; it binds localised holes less deeply than our study in r²SCAN, by up to 2 eV in the widest gaps."}, "notes": ["Charges from +1 to −1 were calculated, in a supercell of 76 atoms whose images lie 8.6 Å apart. There, at one mean-value k-point, away from Γ, VASP relaxed nine defect structures with PBEsol, and then, with r²SCAN, the best at each charge that the defect held. A relaxation stops, often at its first step in the second functional, once it is predicted to gain under 4 meV more in the first or 8 meV in the second, and that gain is counted. One that runs out of steps may have up to 50 meV left. The size correction (after Kumagai and Oba) uses a static permittivity of 5.2 to 5.5 by axis.", "Only the nearest neighbours are listed, so longer bonds may be left out.", "The remaining notes are on the crystal's structure and ground state.", "The gap in r²SCAN is typically 20 to 30% too narrow, by our tests."], "caution": "Some of these results are doubtful; see the notes after them.", "values": {"host_band_gap_eV": 7.77, "stable_charges": [0, -1], "further_charges_may_be_stable": true, "transition_levels": [{"charges": "0/-1", "above_valence_band_eV": 0.77, "below_conduction_band_eV": 7.0}]}, "structure": {"cell": {"a": 12.143, "b": 8.56, "c": 8.707}, "sites": [["Li", "8d", 0.1808, 0.2146, 0.2233], ["Mg", "8d", 0.1106, 0.2542, 0.5417], ["S", "4c", 0, 0.4528, 0.25], ["S", "8d", 0.1484, 0.1049, 0.8953], ["O", "8d", 0.0353, 0.1483, 0.9305], ["O", "8d", 0.0629, 0.4535, 0.6412], ["O", "8d", 0.0786, 0.3491, 0.332], ["O", "8d", 0.16, 0.0672, 0.3925], ["O", "8d", 0.1819, 0.1671, 0.7432], ["O", "8d", 0.2226, 0.1697, 0.015]], "relaxed_in": "r²SCAN", "starting_structure": "a measured one from the Crystallography Open Database"}, "ground_state": {"method": "r²SCAN", "program": "our DFT code", "energy_above_hull_meV_per_atom": 0, "magnetic_order": "none"}, "notes_on_the_results": {"notes": ["VASP then ran HSE06 on two of the defect's structures and on the perfect cell, with the atoms held. Those are the states that were stable in r²SCAN or might become so, and the hybrid hasn't tested any other charge. The valence-band top is the perfect cell's highest level, moved by r²SCAN's step from its k-point to the true top, and the gap of 7.8 eV is HSE06's by our DFT code.", "As the Fermi level rises through the gap, the defect's charge goes from 0 to −1. (0/−1) lies 0.77 eV above the valence-band top and 7.00 eV below the conduction-band bottom. No positive state was found to be stable in the gap (but no starting structure put a second hole into the first one's distortion).", "Counting from the valence-band top, the study from r²SCAN's energies, in the same gap, has (0/−1) at 2.11 eV. That study's energy at a charge of 0 isn't plain r²SCAN's, whose self-interaction tends to spread a carrier. The trapped hole's energy is taken from its orbital, as calculated in the same structure without that carrier.", "At a charge of −1, it has 6 O at 1.96 to 2.33 Å, where Mg had 6 O at 2.00 to 2.15 Å. At a charge of 0, with one unpaired electron and 65% of the atoms' spin on one O, it has 6 O at 1.96 to 2.33 Å, where Mg had 6 O at 2.00 to 2.15 Å.", "With self-interaction taken out, the study in r²SCAN traps a hole 2.11 eV from the valence-band top, at a charge of 0. Methods can differ by half an eV or more on such a carrier, even on one structure.", "HSE06 often makes so wide a gap too narrow, by a few tenths of an eV or, in the widest, by over 2 eV, so levels may lie further from one edge or both than is given, and one just inside the true gap may be missed."]}, "run_times": {"this_property": ["Our DFT code, r²SCAN single point (76 atoms, 18 k-points): 9 s on 16 vCPUs (AMD EPYC).", "Our DFT code, HSE06 single point (76 atoms, 8 k-points): 5.8 min on 32 vCPUs (Intel Xeon).", "Our DFT code, r²SCAN single point with band energies (76 atoms, 24 k-points, bands at 4 k-points): 12 s on 16 vCPUs (AMD EPYC).", "Our DFT code, r²SCAN DFPT Γ-point phonons, permittivity and Born charges with their ground state (76 atoms, 18 k-points, further k-points of its own for the field's response): 9.7 min on 16 vCPUs (Intel Xeon).", "pydefect, finite-size charge corrections, 20 runs: 2 to 4 s each on 4 vCPUs, summing to 55 s.", "Its runs, timed or not, include those on the perfect crystal, and the semilocal search for the defect's structures."]}}